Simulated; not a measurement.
{"formula": "CrVO3", "space_group": "R-3", "property": "magnetocrystalline anisotropy and orbital moments", "method": {"name": "r²SCAN with spin–orbit coupling, in the projected form, by second variation, without the spins' canting", "program": "dft", "known_error": "Our tests hardly cover such a crystal, and so don't give its error. r²SCAN has no unique form for spins that can tilt. On 60 random magnets with small cells, in the DFT code but with older PAW data and coarser k-meshes, the spin–orbit part in its multicollinear form, which we trust less, differed from the projected form's by a median of 21%, and had the other sign for 6."}, "notes": ["In the calculated order, spins are opposed in all of the Cr–V pairs at 2.73 Å and in all of the Cr–Cr pairs at 2.91 Å. The real crystal's pattern can be another.", "Spin–orbit coupling is added to the collinear state by second variation. In r²SCAN the spin moments within atomic spheres are Cr ±2.37, V ±1.48 μB. This calculation leaves out the U, so its moments and gap differ from the ground state's. The magnetic atoms are taken to be those of Cr and V. Without spin–orbit coupling, and on a rough k-mesh, the gap is about 0.5 eV.", "The anisotropy is for 0 K, and includes the dipolar energy. We haven't tested the orbital moments against measurements.", "The remaining notes are on the crystal's structure and ground state.", "In our tests on oxides, the gap in r²SCAN with a U missed measured ones by 0.5 eV on average, and was about as often too wide as too narrow.", "r²SCAN+U can choose the wrong magnetic order, or give one to a crystal that really has none."], "caution": "Some of these results are doubtful; see the notes after them.", "structure": {"cell": {"a": 4.991, "c": 13.812}, "sites": [["Cr", "6c", 0, 0, 0.1531], ["V", "6c", 0, 0, 0.3504], ["O", "18f", 0.001, 0.3064, 0.7511]], "relaxed_in": "r²SCAN+U (U = 1 eV on Cr and 1 eV on V)", "starting_structure": "a calculated one from the Open Quantum Materials Database"}, "values": {"anisotropy_constant_MJ_per_m3": -0.58, "anisotropy_energy_meV_per_magnetic_atom": -0.089, "easy_plane_at_right_angles_to": "c", "direction_is_clear_of_the_known_error": null, "orbital_moments_μB": {"spins along c": {"Cr": -0.023, "V": -0.023}, "spins along a": {"Cr": -0.022, "V": -0.032}}}, "ground_state": {"method": "r²SCAN+U", "program": "dft", "energy_above_hull_meV_per_atom": 1, "magnetic_order": "antiferromagnetic"}, "notes_on_the_results": {"notes": ["These values may be far off, even in sign, since it is an insulator whose V has 2 of one spin's d orbitals, and none of the other's, over 80% full.", "The spins come out lying in the plane at right angles to c. Along c they cost 0.089 meV per magnetic atom more, so K = −0.58 MJ/m³. In our tests on insulators semilocal functionals have missed by as much as this K, so which direction is easiest is in some doubt.", "In meV per magnetic atom, the energy along a less that along c is made of −0.062 from spin–orbit coupling in second variation and −0.027 from the dipolar fields between the atoms (without a sample's shape). Half the change in each element's spin–orbit energy is Cr −0.006, V −0.054, O −0.002. That splits what two elements cause together equally between them, and would add up to the first part if second order were exact.", "Orbital moments are means over a site's atoms, projected on orthogonalised (Löwdin) atomic orbitals, in second variation, and positive where parallel to the atom's spin.", "The dipolar part is summed over the spin density of the run without spin–orbit coupling. It leaves out each atom's field on itself, taking an atom to be all the points that lie nearest to it. With touching spheres as the atoms, it would be −0.028 meV per magnetic atom, in place of −0.027.", "In its projected form, r²SCAN sees the spin density only along the direction that is being tested, so a tilt of the spins away from that direction has no exchange field. Symmetry lets the spins cant when they lie along some of these directions. The projected form leaves out the energy of that canting, which can exceed the whole anisotropy, and reverse its sign. Second variation in the multicollinear form, which includes canting but can also give an ion a false anisotropy, above all one of spin ½, would make the whole energy along a less that along c −0.064 meV per magnetic atom, in place of −0.089.", "The finest k-mesh has 784 points, with a smearing of 0.05 eV. The directions are compared by their free energies at that smearing. The PAW data and the cutoff, of 594 eV, are the defaults of the DFT code."]}, "run_times": {"this_property": ["r²SCAN single point, 2 runs (20 atoms, spin-polarised): 18 s (49 k-points) and 32 s (98 k-points) on 4 vCPUs (Intel Xeon).", "NumPy and SciPy, dipolar sum over the spin density: 18 s on 4 vCPUs (Intel Xeon).", "r²SCAN single point with force-theorem magnetic anisotropy, continued from the converged state, 3 runs (20 atoms, 98 k-points, spin-polarised): from 75 s to 5.4 min (784-point k-mesh for the non-self-consistent bands) on 4 vCPUs (Intel Xeon), summing to 12 min.", "Together these used 51 vCPU-minutes."]}}